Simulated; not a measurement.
{"formula": "HfTeS4", "space_group": "P2/m", "property": "phonon spectrum", "method": {"name": "harmonic phonons by finite displacements in r²SCAN+rVV10", "program": "Our DFT code for the forces and phonopy 4.13 for the interpolation, with our own scripts for the force constants and sums", "known_error": "In our tests of r²SCAN, 11 of 136 crystals with a measured structure had an imaginary mode, and in 7 crystals whose lowest mode was at 20i to 73i cm⁻¹, VASP's lay within 9 cm⁻¹ of it."}, "notes": ["The force constants are from frozen waves at 8 distinct wavevectors, on a superlattice that is at least 7 Å across.", "The LO–TO splitting is from Born charges and ε∞ found by perturbation theory in our DFT code with r²SCAN.", "The zone's boundary is listed only where a wave doubles the cell.", "The dispersion's lines are in the reciprocal axes of the conventional cell, and run from Γ up to the wave that doubles the primitive cell. A point with * is interpolated, which is least sure for the lowest branches, and can make a real mode imaginary. At ζ = 0 the longitudinal modes have their shift for that direction. On a superlattice under 10 Å across, a low mode with * can be off by half or more, as one was in our test of HfVGe.", "A negative frequency is an imaginary one.", "Wavevectors q are in the reciprocal axes of the conventional cell.", "The values leave out spin–orbit coupling.", "The remaining notes are on the crystal's structure and ground state.", "The gap in r²SCAN+rVV10 is typically 20 to 30% too narrow, by our tests."], "caution": "Some of these results are doubtful; see the notes after them.", "values": {"has_imaginary_modes": true, "most_imaginary_frequency_cm-1": -41, "most_imaginary_at": "q = (0, 1/2, 0)", "highest_frequency_cm-1": 326, "optical_frequencies_at_gamma_cm-1": [39, 54, 116, 124, 134, 184, 218, 237, 245, 249, 272, 276, 289, 309, 323], "frequencies_at_zone_boundary_cm-1": {"q = (0, 1/2, 0)": [-41, 57, 69, 97, 123, 141, 150, 197, 217, 228, 240, 241, 250, 266, 273, 286, 290, 322], "q = (0, 1/2, 1/2)": [-38, 58, 73, 100, 134, 138, 149, 194, 218, 224, 237, 245, 247, 274, 277, 277, 291, 322], "q = (1/2, 1/2, 1/2)": [-36, 56, 60, 78, 106, 138, 141, 176, 205, 234, 242, 254, 258, 264, 271, 284, 294, 325], "q = (1/2, 1/2, 0)": [-28, 58, 61, 79, 111, 142, 146, 180, 209, 232, 242, 254, 258, 261, 267, 293, 294, 323], "q = (0, 0, 1/2)": [16, 24, 44, 46, 54, 118, 130, 141, 181, 218, 241, 243, 247, 269, 273, 285, 322, 323], "q = (1/2, 0, 1/2)": [20, 44, 46, 59, 105, 115, 122, 172, 184, 242, 247, 251, 261, 269, 282, 289, 304, 321], "q = (1/2, 0, 0)": [22, 41, 46, 58, 108, 120, 122, 170, 183, 242, 247, 251, 261, 267, 293, 298, 306, 325]}, "dispersion_cm-1": {"(ζ, 0, 0)": {"ζ = 0": [0, 0, 0, 39, 54, 116, 133, 184, 205, 237, 245, 249, 272, 276, 288, 301, 309, 323], "ζ = 1/8*": [13, 19, 35, 39, 55, 116, 133, 182, 201, 238, 248, 249, 269, 274, 290, 302, 307, 324], "ζ = 1/4*": [25, 28, 44, 56, 67, 117, 132, 177, 192, 239, 248, 252, 263, 270, 294, 302, 304, 324], "ζ = 3/8*": [24, 35, 52, 54, 93, 119, 128, 172, 185, 241, 247, 253, 261, 267, 296, 297, 305, 325], "ζ = 1/2": [22, 41, 46, 58, 108, 120, 122, 170, 183, 242, 247, 251, 261, 267, 293, 298, 306, 325]}, "(0, ζ, 0)": {"ζ = 0": [0, 0, 0, 54, 61, 124, 134, 170, 218, 237, 245, 249, 272, 276, 289, 298, 309, 323], "ζ = 1/8*": [15, 31, 53, 70, 79, 128, 135, 186, 214, 233, 244, 250, 264, 276, 286, 301, 303, 319], "ζ = 1/4*": [12, 51, 59, 106, 126, 127, 136, 206, 217, 226, 237, 247, 249, 278, 278, 288, 305, 310], "ζ = 3/8*": [-26, 55, 73, 102, 130, 132, 150, 198, 220, 228, 241, 242, 243, 269, 277, 282, 297, 317], "ζ = 1/2": [-41, 57, 69, 97, 123, 141, 150, 197, 217, 228, 240, 241, 250, 266, 273, 286, 290, 322]}, "(0, 0, ζ)": {"ζ = 0": [0, 0, 0, 39, 54, 116, 124, 135, 184, 218, 237, 245, 249, 272, 276, 291, 318, 323], "ζ = 1/8*": [9, 10, 17, 40, 54, 116, 126, 134, 183, 218, 238, 245, 249, 272, 276, 289, 319, 324], "ζ = 1/4*": [14, 18, 32, 42, 54, 117, 130, 134, 182, 218, 239, 245, 248, 271, 275, 287, 320, 323], "ζ = 3/8*": [16, 22, 41, 45, 54, 118, 130, 139, 181, 218, 240, 244, 247, 270, 274, 286, 321, 323], "ζ = 1/2": [16, 24, 44, 46, 54, 118, 130, 141, 181, 218, 241, 243, 247, 269, 273, 285, 322, 323]}}, "density_of_states": {"bin_width_cm-1": 20, "percent_of_modes": [1, 4, 9, 5, 3, 5, 5, 4, 3, 6, 5, 7, 12, 12, 9, 6, 2], "percent_imaginary": 1.1}, "mean_frequency_cm-1": null, "zero_point_energy_meV_per_atom": null, "vibrational_entropy_J_per_K_mol_atoms": null, "isochoric_heat_capacity_J_per_K_mol_atoms": null}, "structure": {"cell": {"a": 6.539, "b": 3.701, "c": 5.867, "beta": 90.68}, "sites": [["Hf", "1a", 0, 0, 0], ["Te", "1e", 0.5, 0.5, 0], ["S", "2m", 0.3213, 0, 0.2512], ["S", "2n", 0.1575, 0.5, 0.7565]], "relaxed_in": "r²SCAN+rVV10", "starting_structure": "a calculated one from the Alexandria database"}, "ground_state": {"method": "r²SCAN+rVV10", "program": "our DFT code", "energy_above_hull_meV_per_atom": 72, "magnetic_order": "none"}, "notes_on_the_results": {"notes": ["There are imaginary modes at 4 of the 8 wavevectors that were calculated. The lowest calculated mode is 41i cm⁻¹ at q = (0, 1/2, 0). It has 70% of its kinetic energy on Te and 30% on S. Te moves furthest. So the crystal would distort at 0 K, unless zero-point motion prevents it. Heat can make such a structure stable, which harmonic phonons can't show.", "The optical frequencies at Γ are without the shift of the longitudinal modes, which takes none above the highest.", "The sums over the modes don't count as values, since they need every mode to be real. With every imaginary mode, which is 1.1% of all, taken as a real one of the same size, the sums over the zone give a mean frequency of 190 cm⁻¹, a zero-point energy of 35.3 meV per atom, and at 298 K an entropy of 32.9 and a heat capacity of 22.9 J/(K·mol of atoms)."]}, "run_times": {"this_property": ["Our DFT code, r²SCAN+rVV10 single point, 17 runs (6 atoms, 192 k-points): 16 to 26 s each on 4 vCPUs (Intel Xeon), summing to 7.0 min.", "Our DFT code, r²SCAN+rVV10 single point, 42 runs (12 atoms, 96 k-points): 7 to 26 s each on 16 vCPUs, summing to 12 min.", "Our DFT code, r²SCAN DFPT permittivity and Born charges with their ground state (6 atoms, 168 k-points, further k-points of its own for the field's response): 42 s on 16 vCPUs (Intel Xeon).", "phonopy, phonon spectrum and thermal properties from given force constants (6 atoms): 2 s on 4 vCPUs (AMD EPYC).", "phonopy, phonon density of states from given force constants (6 atoms): 1 s on 4 vCPUs (AMD EPYC).", "phonopy, phonon dispersion from given force constants (6 atoms): 1 s on 4 vCPUs (AMD EPYC).", "Together these used 3.9 vCPU-hours."]}}